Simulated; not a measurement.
{"formula": "Ba4SrAu4", "space_group": "C2/m", "property": "relaxed structure and formation energy", "method": {"name": "r²SCAN", "program": "our DFT code", "known_error": "On alloys and other crystals with few anions or none in our tests, it missed measured formation enthalpies by 0.05 eV per atom and volumes by 1.5% on average. Its competing phases and elements may have used any of our builds. Put on one zero, their energies agreed within 0.13 meV per atom in nine of ten, but about one magnetic run in fifty ended in another state."}, "notes": ["A learned potential took the relaxation's first steps, and DFT finished it. No distortion of lower symmetry was looked for, except any that an order of spins or orbitals brings, so the crystal may be unstable against one.", "The values with spin–orbit coupling rest on a further run, with no atom moved. All the others leave it out. In our tests on six compounds, our DFT code and VASP differed by 0.01 eV per atom on average in the coupling's effect on the formation energy.", "The hull is built from a list of measured and predicted phases of these elements, in the same method. Most of those were relaxed by a learned potential and then loosely by DFT, which in a few left the potential's cell as it was.", "In our tests the cohesive energies of 22 transition metals missed by 0.4 eV per atom on average, and a compound carries its elements' errors in proportion.", "The states at the Fermi level are averaged over about 0.1 eV.", "A label such as Ba1 counts that element's sites, in the structure's order.", "The formation energy is relative to bcc Ba, fcc Sr (ferromagnetic in r²SCAN, unlike the real metal; the moments lower that metal by about 8 meV per Sr atom) and fcc Au.", "Our list of phases has no other structure of this formula, so none was compared."], "values": {"formation_energy_eV_per_atom": -0.691, "energy_above_hull_meV_per_atom": 36, "cohesive_energy_eV_per_atom": 3.32, "band_gap_eV": 0.0, "states_at_fermi_level_per_eV_per_atom": 0.69, "unenhanced_sommerfeld_coefficient_mJ_per_K2_per_mol_of_atoms": 1.62, "density_g_per_cm3": 6.58, "volume_Å3_per_atom": 39.98, "magnetic_order": "none", "formation_energy_with_spin_orbit_eV_per_atom": -0.679, "band_gap_with_spin_orbit_eV": 0.0, "states_at_fermi_level_with_spin_orbit_per_eV_per_atom": 0.69, "dimensions_of_bonding": 3, "is_polar": false, "nearest_neighbours_Å": {"Ba–Au": 3.24, "Sr–Au": 3.24}, "neighbours": {"Ba1": "5 Au (1 at 3.25, 2 at 3.29 and 2 at 3.34 Å) [square pyramid]", "Ba2": "4 Au (2 at 3.24, 1 at 3.25 and 1 at 3.32 Å)", "Sr": "6 Au (4 at 3.24 and 2 at 3.26 Å) [octahedron]", "Au1": "5 Ba (2 at 3.24, 2 at 3.29 and 1 at 3.32 Å) and 1 Sr at 3.26 Å", "Au2": "2 Sr at 3.24 Å and 4 Ba (2 at 3.25 and 2 at 3.34 Å)"}, "lowest_mixture_of_other_formulas": [{"formula": "Ba3Au2", "space_group": "R-3", "share_of_atoms": 0.37, "formation_energy_eV_per_atom": -0.657, "structure_is_from": "the Materials Project"}, {"formula": "Ba2Sr3Au4", "space_group": "P2_1/c", "share_of_atoms": 0.333, "formation_energy_eV_per_atom": -0.75, "structure_is_from": "Alexandria"}, {"formula": "BaAu", "space_group": "Pnma", "share_of_atoms": 0.296, "formation_energy_eV_per_atom": -0.789, "structure_is_from": "the Materials Project"}], "energy_above_that_mixture_meV_per_atom": 36}, "structure": {"cell": {"a": 15.488, "b": 4.685, "c": 11.437, "beta": 119.89}, "sites": [["Ba", "4i", 0.2013, 0, 0.8094], ["Ba", "4i", 0.3917, 0, 0.6078], ["Sr", "2a", 0, 0, 0], ["Au", "4i", 0.2024, 0, 0.2935], ["Au", "4i", 0.4066, 0, 0.0989]], "relaxed_in": "r²SCAN", "before_relaxation": {"source": "a calculated one from the Alexandria database", "space_group": "C2/m", "cell": {"a": 15.593, "b": 4.738, "c": 11.511, "beta": 119.71}, "sites": [["Ba", "4i", 0.2, 0, 0.8083], ["Ba", "4i", 0.3916, 0, 0.606], ["Sr", "2a", 0, 0, 0], ["Au", "4i", 0.2019, 0, 0.2933], ["Au", "4i", 0.4069, 0, 0.0981]]}}, "notes_on_the_results": {"notes": ["No lower state came from starting with parallel spins."]}, "run_times": {"relaxation_and_ground_state": ["The learned potential PET-MAD, first guess at the structure, which DFT may not use (9 atoms): 12 s on 4 vCPUs (AMD EPYC).", "Our DFT code, r²SCAN single point, 2 runs (9 atoms): 16 s (108 k-points, light settings) and 37 s (30 k-points, spin-polarised) on 4 vCPUs (AMD EPYC).", "Our DFT code, r²SCAN single point, 2 runs (9 atoms, 108 k-points, spin-polarised, light settings): 13 to 14 s each on 16 vCPUs (AMD EPYC).", "Our DFT code, r²SCAN relaxation, 2 runs (9 atoms): 15 s (108 k-points, 5 steps) and 16 s (288 k-points, 2 steps) on 16 vCPUs (AMD EPYC).", "Our DFT code, r²SCAN single point with band energies (9 atoms, 144 k-points, bands at 218 k-points): 27 s on 16 vCPUs (AMD EPYC).", "Our DFT code, r²SCAN single point with density of states (9 atoms, 60 k-points, 480-point k-mesh for the density of states): 16 s on 16 vCPUs (AMD EPYC).", "Our DFT code, r²SCAN+SOC single point with density of states (9 atoms, 60 k-points, 480-point k-mesh for the density of states): 47 s on 16 vCPUs (AMD EPYC).", "Together these used 44 vCPU-minutes."]}}